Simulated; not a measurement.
{"material": "amorphous As₂₉Ge₁₅Se₅₆", "family": "infrared chalcogenide glasses", "design": {"base": "Se", "second": "Ge", "second_percent": 15, "third": "As", "third_percent": 29, "fourth": null, "fourth_percent": 0}, "nominal_atomic_percent": {"As": 29.0, "Ge": 15.0, "Se": 56.0}, "method": "One cell of this glass, which learned potentials quenched from the melt and DFT then relaxed. One cell's values scatter about the glass's. The melts were cooled under a load, which was chosen to bring six trial glasses near their measured densities. So fast a quench leaves more disorder than a real glass has, and the composition may really crystallise or unmix. VASP then calculated the cells in r²SCAN+rVV10 at one k-point, without spin. A cell counts as relaxed if no force is over 0.15 eV/Å. A learned potential proposes how the ions follow a strain or a field, and directions in which it slides are pinned. That can leave one cell's modulus a fifth too high. The moduli are Voigt's averages, an upper bound. Neighbours are counted within 0.4 Å of the sum of their covalent radii but not across four-membered rings, and their means are over the atoms. The mean bond length averages each kind of bond's median. The formation energy is from the elements' crystals and molecules, whose runs had their own cutoff and k-meshes, with no correction. The electrons' responses are plain r²SCAN's. The spectrum is of independent electrons on a finer mesh, with the empty bands raised by HSE06's shift. Tauc's line is fitted where α is 100,000 to 400,000 per cm. The index is at 1550 nm, from that spectrum alone. The index leaves out the defects' absorption, below the Tauc gap or under 0.25 eV in r²SCAN. A nearly gapless cell's index can be a fifth from the others'.", "check_against_measurements": {"summary": "Against measurements on chalcogenide films and glasses, this method's mean error, and its root-mean-square error in a change, were: density 3% low and 4% (32 cases, and 1 with no value); Young's modulus 14% low and 20% (32 cases); index 7% high and 11% (18 cases); dielectric constant κ 4% high and 24% (8 cases, and 2 with no value); Tauc gap 22% low and 29% (27 cases). Over amorphous materials of all sorts, they were 1% high and 2% for 50 bond lengths, and 1% high and 13% for 53 coordination numbers. Between like materials the Tauc gap did no better than predicting no change. There were too few cases to judge dielectric constant κ. No formation energy or thermal conductivity was compared.", "properties": {"density": {"bar": "met", "least_change_taken_as_resolved": "10%"}, "Young's modulus": {"bar": "missed, with an error in a change of 20%, against a bar of 13% and 44% for predicting no change", "least_change_taken_as_resolved": "22%"}, "refractive index": {"bar": "missed, with an error in a change of 11%, against a bar of 3.5% and 22% for predicting no change", "least_change_taken_as_resolved": "13%"}, "mean bond length": {"bar": "missed, with an error in a change of 2.7% among films, against a bar of 2% and 22% for predicting no change", "least_change_taken_as_resolved": "4%"}, "mean coordination number": {"bar": "missed, with an error in a change of 13% (15% among films), against a bar of 10% and 69% for predicting no change", "least_change_taken_as_resolved": "17%"}}, "failed": {"Tauc gap, between like materials": "an error in a change of 29%, against a bar of 9% and 24% for predicting no change"}}, "atoms_in_the_cell": {"As": 30, "Ge": 15, "Se": 57}, "density_g_per_cm3": 4.317, "youngs_modulus_gpa": 15.561, "mean_coordination": 2.588, "mean_bond_length_angstrom": 2.42, "formation_energy_ev_per_atom": -0.104, "static_dielectric_constant": 9.74, "refractive_index": 2.709, "tauc_gap_ev": 1.659, "bulk_modulus_gpa": 13.082, "shear_modulus_gpa": 5.977, "electronic_dielectric_constant": 7.114, "hse06_gap_between_levels_at_gamma_ev": 1.212, "failures": [], "structure_from_the_learned_potential": {"cubic_cell_side_angstrom": 14.444, "positions_angstrom": {"As": [[1.42, 9.521, 6.007], [13.086, 10.58, 10.142], [10.594, 6.397, 4.321], [4.371, 3.307, 5.915], [10.923, 11.546, 9.263], [9.46, 8.276, 10.449], [10.683, 13.942, 11.542], [0.459, 8.861, 3.752], [10.964, 11.586, 14.414], [13.161, 0.104, 14.303], [8.557, 0.713, 11.931], [3.946, 9.605, 8.228], [0.292, 8.571, 12.206], [5.891, 3.059, 7.903], [5.867, 4.674, 1.077], [2.795, 11.305, 4.931], [6.717, 6.672, 14.164], [5.134, 13.83, 13.162], [7.651, 3.866, 12.478], [13.249, 4.356, 7.06], [12.8, 3.215, 9.288], [3.478, 8.39, 13.878], [9.807, 13.507, 6.191], [1.562, 11.882, 14.19], [10.778, 14.014, 14.017], [12.349, 3.316, 0.214], [11.217, 8.471, 3.07], [4.772, 6.687, 12.561], [7.13, 11.558, 4.039], [0.981, 12.991, 5.283]], "Ge": [[1.064, 2.138, 5.553], [2.547, 0.782, 2.571], [0.997, 12.458, 11.031], [5.648, 1.526, 4.699], [5.75, 9.275, 1.762], [6.469, 9.362, 8.268], [5.547, 0.785, 10.366], [10.103, 12.122, 3.021], [13.602, 5.889, 2.222], [14.174, 6.263, 10.106], [6.308, 12.353, 6.265], [2.665, 13.973, 13.459], [7.73, 5.997, 8.021], [7.442, 4.618, 4.586], [12.486, 0.543, 6.965]], "Se": [[5.876, 9.538, 4.099], [1.725, 0.215, 11.346], [8.442, 6.228, 3.189], [12.662, 1.491, 1.762], [12.132, 12.722, 6.309], [7.022, 8.672, 10.457], [4.182, 4.682, 13.732], [12.816, 7.076, 11.875], [11.886, 4.648, 3.298], [2.023, 2.881, 3.51], [0.353, 11.798, 8.861], [13.762, 1.029, 8.89], [9.584, 6.076, 9.5], [0.895, 6.494, 3.749], [4.031, 1.962, 8.975], [12.236, 11.766, 2.083], [0.299, 4.003, 10.464], [3.293, 11.833, 1.506], [3.979, 11.817, 7.001], [9.269, 10.685, 4.77], [7.745, 8.664, 0.579], [5.68, 5.237, 8.955], [8.772, 11.654, 1.098], [2.506, 10.942, 12.15], [1.369, 7.317, 13.996], [1.193, 4.035, 6.93], [9.77, 2.795, 12.169], [1.57, 7.745, 10.322], [13.348, 12.032, 12.072], [10.348, 9.335, 8.49], [13.282, 1.608, 5.008], [7.503, 2.494, 3.547], [7.508, 3.161, 0.337], [2.217, 1.461, 0.336], [7.413, 11.576, 8.184], [6.609, 0.243, 6.522], [10.249, 1.232, 7.208], [12.571, 7.788, 1.253], [7.793, 1.107, 9.682], [5.179, 5.257, 4.848], [13.248, 6.565, 7.948], [8.632, 4.306, 6.614], [5.219, 12.944, 10.915], [8.652, 6.027, 13.024], [3.348, 8.109, 6.507], [4.728, 14.391, 3.162], [9.671, 11.745, 11.335], [9.751, 14.29, 3.883], [12.784, 9.035, 4.87], [7.445, 7.912, 6.651], [5.098, 1.692, 12.497], [5.357, 11.258, 0.555], [13.27, 1.993, 12.825], [4.056, 7.646, 1.655], [2.281, 0.26, 6.386], [0.898, 13.54, 2.922], [14.442, 4.498, 0.528]]}}, "structure_relaxed_by_dft": {"cubic_cell_side_angstrom": 14.446, "positions_angstrom": {"As": [[1.226, 9.338, 6.153], [12.535, 10.599, 10.431], [10.466, 6.577, 4.24], [4.465, 3.299, 5.86], [10.664, 11.884, 9.376], [9.514, 8.499, 10.227], [10.673, 13.941, 11.633], [0.469, 8.767, 3.792], [10.852, 11.525, 14.408], [13.029, 0.055, 0.096], [8.649, 0.884, 11.833], [3.867, 9.329, 8.476], [0.263, 8.317, 12.505], [6.041, 3.094, 7.824], [6.022, 4.786, 0.794], [2.723, 11.23, 5.517], [6.881, 6.843, 13.979], [5.114, 13.758, 13.144], [7.761, 4.018, 12.179], [13.331, 4.199, 7.117], [12.94, 3.053, 9.363], [3.431, 8.395, 14.118], [9.779, 13.576, 6.238], [1.61, 11.803, 14.346], [10.658, 13.964, 14.097], [12.231, 3.352, 0.124], [11.21, 8.614, 2.944], [4.859, 7.038, 12.498], [7.252, 11.766, 4.064], [1.004, 13.047, 5.416]], "Ge": [[1.195, 2.067, 5.593], [2.638, 0.703, 2.562], [0.85, 12.176, 11.146], [5.813, 1.617, 4.59], [5.91, 9.269, 1.729], [6.373, 9.561, 8.17], [5.589, 0.68, 10.279], [10.244, 12.177, 3.092], [13.536, 5.842, 2.274], [14.224, 6.088, 10.224], [5.74, 12.593, 6.03], [2.642, 13.87, 13.443], [7.703, 6.161, 7.883], [7.396, 4.764, 4.454], [12.558, 0.463, 7.037]], "Se": [[5.93, 9.8, 3.998], [1.64, 14.402, 11.321], [8.362, 6.394, 3.038], [12.272, 1.614, 1.8], [12.082, 12.632, 6.57], [7.114, 8.892, 10.345], [4.479, 4.821, 13.3], [12.841, 6.772, 12.023], [11.727, 4.729, 3.359], [2.056, 2.8, 3.494], [0.05, 11.31, 9.102], [13.922, 0.887, 8.911], [9.671, 6.322, 9.21], [0.786, 6.375, 3.873], [4.166, 1.926, 8.848], [12.295, 11.783, 1.953], [0.458, 3.838, 10.502], [3.463, 11.754, 1.514], [3.186, 11.592, 7.878], [9.373, 10.866, 4.901], [7.926, 8.779, 0.496], [5.72, 5.294, 8.879], [8.751, 11.673, 1.298], [2.444, 10.732, 12.312], [1.529, 6.952, 14.105], [1.278, 3.982, 6.952], [9.89, 2.97, 11.802], [1.499, 7.69, 10.508], [13.282, 11.905, 12.382], [10.266, 9.725, 8.3], [13.443, 1.422, 5.037], [7.58, 2.674, 3.376], [7.68, 3.305, 0.051], [2.152, 1.343, 0.331], [7.103, 11.786, 7.948], [6.888, 0.353, 6.293], [10.384, 1.325, 7.251], [12.638, 7.79, 1.243], [7.855, 0.884, 9.569], [5.125, 5.309, 4.793], [13.309, 6.39, 8.053], [8.611, 4.451, 6.468], [5.189, 12.86, 10.891], [8.727, 6.185, 12.706], [3.303, 8.101, 6.476], [4.903, 0.053, 2.991], [9.338, 11.916, 11.448], [10.064, 14.374, 3.953], [12.735, 9.057, 4.814], [7.346, 8.07, 6.544], [5.056, 1.603, 12.403], [5.367, 11.061, 0.293], [13.225, 1.859, 12.922], [4.291, 7.518, 1.755], [2.524, 0.214, 6.33], [1.077, 13.381, 2.979], [14.379, 4.367, 0.645]]}}, "run_times": ["melt and quench on a learned NEP in LAMMPS, and an anneal on PET-MAD-S 1.6, 6 runs (98 to 102 atoms): 907 to 1,122 s each on 4 vCPUs (AMD EPYC).", "r²SCAN+rVV10 relaxation in VASP, 6 runs (98 to 102 atoms): 944 to 2,457 s each on 16 vCPUs (AMD EPYC).", "r²SCAN response to a field in VASP, 4 runs (98 to 102 atoms): 825 to 2,356 s each on 16 vCPUs (AMD EPYC, Intel Xeon).", "r²SCAN+rVV10 force constants in VASP, 4 runs (98 to 102 atoms): 440 to 647 s each on 16 vCPUs (AMD EPYC).", "r²SCAN+rVV10 elastic constants in VASP, 6 runs (98 to 102 atoms): 683 to 1,342 s each on 16 vCPUs (AMD EPYC).", "HSE06 levels in VASP, 4 runs (98 to 102 atoms): 202 to 253 s each on 16 vCPUs (AMD EPYC).", "r²SCAN optical spectrum in VASP, 4 runs (98 to 102 atoms): 419 to 644 s each on 16 vCPUs (AMD EPYC, Intel Xeon)."]}